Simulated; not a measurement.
{"formula": "MgCd3Se4", "space_group": "P-43m", "property": "self-trapping of a carrier as a small polaron", "of": {"carrier": "electron"}, "method": {"name": "r²SCAN+rVV10 supercell at one k-point, searched from several distortions in PBEsol, with the carrier's self-interaction avoided by taking its energy from an orbital of the distorted, neutral cell and its forces from a run with a twentieth of it", "program": "VASP 6.6.1, with our DFT code for the permittivities", "known_error": "In 34 cases in oxides and halides, of which only three were free holes, it agreed with measurement on whether a carrier traps itself."}, "notes": ["A starting distortion around a single atom was calculated for Cd, and for no other element.", "The remaining notes are on the crystal's structure and ground state.", "The gap in r²SCAN+rVV10 is typically 20 to 30% too narrow, by our tests."], "structure": {"cell": {"a": 6.057}, "sites": [["Mg", "1a", 0, 0, 0], ["Cd", "3c", 0, 0.5, 0.5], ["Se", "4e", 0.2446, 0.2446, 0.2446]], "relaxed_in": "r²SCAN+rVV10", "starting_structure": "a calculated one from the Open Quantum Materials Database"}, "values": {"trapping_energy_eV": 0.0}, "ground_state": {"method": "r²SCAN+rVV10", "program": "our DFT code", "energy_above_hull_meV_per_atom": 8, "magnetic_order": "none"}, "notes_on_the_results": {"notes": ["The supercell has 48 atoms, and its images lie 10.5 Å apart. In that cell, at one mean-value k-point, away from Γ, VASP relaxed two starting distortions with PBEsol, in which none bound the electron, and then the likeliest of them with r²SCAN+rVV10. In r²SCAN+rVV10, at that k-point, the undistorted cell's lowest empty orbital is 61% on Se and 36% on Cd, counting only what lies within spheres about the atoms, which would miss much of it if it is s-like.", "No self-trapped electron was found. From the likeliest starting structure it spread too far to count as localised in both functionals, even when the forces that it exerts on the atoms were artificially increased. So the trapping energy is given as 0. A large polaron, wider than the cell, isn't ruled out."]}, "run_times": {"this_property": ["Our DFT code, r²SCAN single point, 2 runs (8 atoms): 5 s (54 k-points) and 8 s (256 k-points) on 4 vCPUs.", "Our DFT code, r²SCAN single point with band energies, 2 runs (8 atoms, 54 k-points): 3 s (bands at 2 k-points) and 10 s (bands at 19 k-points) on 4 vCPUs.", "Our DFT code, r²SCAN DFPT Γ-point phonons, permittivity and Born charges with their ground state (8 atoms, 5×5×5 k-mesh, further k-points of its own for the field's response): 40 s on 16 vCPUs (AMD EPYC).", "pydefect, finite-size charge corrections: 3 s on 4 vCPUs (AMD EPYC)."]}}